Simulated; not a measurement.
{"formula": "MnSb3(PO4)6", "space_group": "P1", "property": "refractive index and optical absorption", "method": {"name": "r²SCAN+U by independent particles, moved to HSE06's gap, without excitons, local fields, phonons or spin–orbit coupling", "program": "dft", "known_error": "We have no test on magnets, and in our tests on 54 other crystals with direct gaps over 1.2 eV, it missed the refractive index measured below the gap by 3% on average."}, "notes": ["The onsets share the error of HSE06's gap. In our tests on 44 magnetic insulators of 3d metals, HSE06 missed the measured gap, mostly an edge of absorption, by 0.7 eV on average, and was usually too wide.", "Coordinates of k are in the reciprocal axes of the conventional cell.", "The remaining notes are on the crystal's structure and ground state.", "In our tests on oxides, the gap in r²SCAN with a U missed measured ones by 0.5 eV on average, and was about as often too wide as too narrow.", "r²SCAN+U can choose the wrong magnetic order, or give one to a crystal that really has none.", "With a U, an order of the d orbitals can distort a crystal far more than it really does."], "caution": "Some of these results are doubtful; see the notes after them.", "structure": {"cell": {"a": 8.253, "b": 8.299, "c": 8.8, "alpha": 62.09, "beta": 89.97, "gamma": 60.62}, "sites": [["Mn", "1a", 0, 0, 0], ["Sb", "1a", 0.2098, 0.5802, 0.6294], ["Sb", "1a", 0.4932, 0.0098, 0.4859], ["Sb", "1a", 0.7017, 0.5938, 0.1119], ["P", "1a", 0.0991, 0.0843, 0.2974], ["P", "1a", 0.3153, 0.0802, 0.8133], ["P", "1a", 0.386, 0.5055, 0.3069], ["P", "1a", 0.5989, 0.514, 0.8068], ["P", "1a", 0.8166, 0.8005, 0.3028], ["P", "1a", 0.8922, 0.7933, 0.813], ["O", "1a", 0.0935, 0.672, 0.7904], ["O", "1a", 0.1304, 0.0386, 0.1496], ["O", "1a", 0.1377, 0.885, 0.4779], ["O", "1a", 0.1757, 0.0106, 0.8551], ["O", "1a", 0.195, 0.6576, 0.1671], ["O", "1a", 0.2357, 0.3023, 0.7931], ["O", "1a", 0.2398, 0.147, 0.3253], ["O", "1a", 0.3453, 0.1109, 0.6306], ["O", "1a", 0.3734, 0.479, 0.4925], ["O", "1a", 0.4565, 0.448, 0.7944], ["O", "1a", 0.4884, 0.2739, 0.3373], ["O", "1a", 0.5164, 0.917, 0.9602], ["O", "1a", 0.5233, 0.7293, 0.6225], ["O", "1a", 0.5355, 0.5711, 0.2669], ["O", "1a", 0.559, 0.5715, 0.954], ["O", "1a", 0.6146, 0.9125, 0.3289], ["O", "1a", 0.7393, 0.904, 0.637], ["O", "1a", 0.8039, 0.3441, 0.8451], ["O", "1a", 0.8349, 0.6287, 0.2656], ["O", "1a", 0.836, 0.9745, 0.1562], ["O", "1a", 0.8671, 0.9613, 0.8509], ["O", "1a", 0.8787, 0.6087, 0.9656], ["O", "1a", 0.8901, 0.2734, 0.2588], ["O", "1a", 0.9721, 0.6595, 0.4864]], "relaxed_in": "r²SCAN+U (U = 1.7 eV on Mn)", "starting_structure": "a calculated one from the Materials Project"}, "values": {"refractive_index_at_long_wavelengths": 1.65, "electronic_permittivity": 2.72, "refractive_index_at_589_nm": 1.67, "refractive_index_at_589_nm_by_polarisation": {"at 57° from b": 1.64, "at 16° from c": 1.67, "at 15° from a": 1.68}, "birefringence_at_long_wavelengths": 0.035, "birefringence_at_589_nm": 0.04, "abbe_number": 49, "onset_of_direct_absorption_at_1_per_μm_eV": 4.44, "onset_above_band_gap_eV": 1.27, "onset_of_direct_absorption_at_10_per_μm_eV": 5.09, "direct_absorption_at_589_nm_per_μm": 0, "efficiency_of_an_ideal_solar_cell_0.5_μm_thick_by_direct_absorption_percent": 0.1}, "ground_state": {"method": "r²SCAN+U", "program": "dft", "energy_above_hull_meV_per_atom": 0, "magnetic_order": "ferromagnetic", "kind_of_order_is_decided_in_this_method": false}, "notes_on_the_results": {"notes": ["Every transition is moved up by 1.68 eV, which makes the least direct gap 3.17 eV, as in HSE06. That is also its band gap.", "The transition across r²SCAN+U's least direct gap, at the zone-boundary point k = (0.5, 0, −0.5), is forbidden or nearly so: its Kane energy 2|p|²/m is under 0.01 eV. No transition at that point up to 3.0 eV higher has a mean Kane energy of 1 eV.", "Direct absorption that is under 1 per μm, but can still matter in a thick piece, begins at the least direct gap of 3.17 eV.", "Some polarisation reaches 1 per μm at 4.42 eV, and at 5.10 eV all of them do, a spread of 0.68 eV. The first polarisation lies at 43° from a and the last at 56° from b, 89° apart.", "Up to 10 eV, the mean ε₂, smoothed by 0.1 eV, has peaks of 0.62 at 5.1 eV and 1.6 at 7.6 eV.", "Sunlight (AM1.5G) offers 1.1 mA/cm² above the band gap of 3.17 eV, of which a film 500 nm thick on a mirror, with no reflection at its front, absorbs 0.0. With only the radiative loss of a perfect absorber with that gap, a film's efficiency would be 0.1%. That is as uncertain as the absorption near the edge.", "The shift exceeds the gap that it corrects, so the strength of the absorption near the edge is uncertain. Where that absorption is strong, the index is uncertain too, even at long wavelengths. In a magnet one shift for all transitions is crude, and those within an ion's own shell, which colour many such crystals, are missing. If p, d or f levels of Sb form a band edge, spin–orbit coupling mixes them, which can brighten a weak or forbidden transition, though not one that parity forbids, and can shrink the spread between polarisations.", "The remaining notes are on the crystal's structure and ground state.", "The crystal's relaxation began in space group R3 with 34 atoms in the primitive cell, and didn't keep that symmetry.", "The magnetic order is undecided, since the lowest states are too close to rank with confidence. The spins lie 8.3 Å or more apart and hardly couple, so they would be paramagnetic at all but the lowest temperatures."]}, "run_times": {"this_property": ["HSE06 single point with band energies (34 atoms, 3×3×3 k-mesh, bands at 8 k-points, spin-polarised): 1.7 min on 32 vCPUs (AMD EPYC).", "r²SCAN+U single point with independent-particle optics (34 atoms, 120 k-points, 60-point k-mesh for the optics, 221 bands, k·p interpolation between the k-points, spin-polarised): 3.6 min on 16 vCPUs (AMD EPYC).", "r²SCAN+U single point with independent-particle optics (34 atoms, 120 k-points, 1 k-point for the optics, 48 empty bands, spin-polarised): 4.6 min on 16 vCPUs (AMD EPYC).", "Together these used 3.1 vCPU-hours."]}}